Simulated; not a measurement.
{"formula": "TlBSe4", "space_group": "C2/c", "property": "relaxed structure and formation energy", "method": {"name": "r²SCAN+rVV10", "program": "our DFT code", "known_error": "On layered crystals in our tests, it missed measured formation enthalpies by 0.08 eV per atom and volumes by 1.9% on average. Its competing phases and elements may have used any of our builds. Put on one zero, their energies agreed within 0.13 meV per atom in nine of ten, but about one magnetic run in fifty ended in another state."}, "notes": ["A learned potential took the relaxation's first steps, and DFT finished it. No distortion of lower symmetry was looked for, except any that an order of spins or orbitals brings, so the crystal may be unstable against one.", "The values with spin–orbit coupling rest on a further run, with no atom moved. All the others leave it out. In our tests on six compounds, our DFT code and VASP differed by 0.01 eV per atom on average in the coupling's effect on the formation energy.", "The hull is built from a list of measured and predicted phases of these elements, in the same method. Most of those were relaxed by a learned potential and then loosely by DFT, which in a few left the potential's cell as it was.", "Without spin–orbit coupling, which lowers free atoms of Tl, Pb, Bi and Po, the cohesive energy is too high.", "A label such as Se1 counts that element's sites, in the structure's order.", "Our list of phases has no other structure of this formula, so none was compared.", "The gap in r²SCAN+rVV10 is typically 20 to 30% too narrow, by our tests."], "structure": {"cell": {"a": 7.07, "b": 13.871, "c": 7.341, "beta": 119.54}, "sites": [["Tl", "4e", 0, 0.1534, 0.25], ["B", "4e", 0, 0.5428, 0.25], ["Se", "8f", 0.1219, 0.361, 0.9942], ["Se", "8f", 0.2392, 0.0354, 0.7107]], "relaxed_in": "r²SCAN+rVV10", "before_relaxation": {"source": "a calculated one from the Alexandria database", "space_group": "C2/c", "cell": {"a": 7.365, "b": 14.71, "c": 7.475, "beta": 119.27}, "sites": [["Tl", "4e", 0, 0.1397, 0.25], ["B", "4e", 0, 0.541, 0.25], ["Se", "8f", 0.1294, 0.3685, 0.9907], ["Se", "8f", 0.2483, 0.0317, 0.7172]]}}, "values": {"formation_energy_eV_per_atom": -0.231, "energy_above_hull_meV_per_atom": 18, "cohesive_energy_eV_per_atom": 3.47, "band_gap_eV": 1.32, "gap_is_direct": false, "least_direct_gap_eV": 1.63, "density_g_per_cm3": 5.63, "volume_Å3_per_atom": 26.1, "magnetic_order": "none", "formation_energy_with_spin_orbit_eV_per_atom": -0.205, "band_gap_with_spin_orbit_eV": 1.28, "least_direct_gap_with_spin_orbit_eV": 1.59, "dimensions_of_bonding": 2, "is_polar": false, "nearest_neighbours_Å": {"B–Se": 2.03, "Tl–Se": 3.21}, "neighbours": {"Tl": "10 Se at 3.21 to 3.89 Å [4 more Se at 4.65 to 4.71 Å]", "B": "4 Se (2 at 2.03 and 2 at 2.05 Å)", "Se1": "1 B at 2.05 Å, 1 Se at 2.37 Å (B–Se–Se 102°) and 3 Tl (1 at 3.76, 1 at 3.85 and 1 at 3.89 Å)", "Se2": "1 B at 2.03 Å, 1 Se at 2.37 Å (B–Se–Se 105°) and 2 Tl at 3.21 and 3.37 Å"}, "shortest_distances_of_other_pairs_Å": {"Tl–B": 3.85}, "lowest_mixture_of_other_formulas": [{"formula": "Tl2B2Se7", "space_group": "C2/c", "share_of_atoms": 0.917, "formation_energy_eV_per_atom": -0.271, "structure_is_from": "the Materials Project"}, {"formula": "Se", "share_of_atoms": 0.083}], "energy_above_that_mixture_meV_per_atom": 18}, "notes_on_the_results": {"notes": ["Through its 10 Se, Tl shares faces with 2 B, edges with 8 Tl, and corners with 4 B. Through its 4 Se, B shares faces with 2 Tl, and corners with 4 Tl.", "The strongest bonds, judged by their lengths, form layers, and the shortest contact between those is Se–Se at 3.55 Å.", "The formation energy is relative to hcp Tl, α-rhombohedral B and trigonal Se.", "No moments survive from a start with parallel spins.", "The band gap is indirect, from a point near k = (0.42, 0, 0.07) to the zone-boundary point k = (0, 1, 0). The least direct gap lies at a point near k = (0.54, 0.39, −0.39). Here k is in the reciprocal axes of the conventional cell."]}, "run_times": {"relaxation_and_ground_state": ["The learned potential PET-MAD, first guess at the structure, which DFT may not use (12 atoms): 11 s on 4 vCPUs (AMD EPYC).", "Our DFT code, r²SCAN+rVV10 single point, 2 runs (12 atoms): 15 s (3×3×3 k-mesh) and 40 s (36 k-points, spin-polarised) on 4 vCPUs (Intel Xeon).", "Our DFT code, r²SCAN+rVV10 relaxation, 2 runs (12 atoms): 10 s (120 k-points, 2 steps) and 13 s (36 k-points, 11 steps) on 16 vCPUs (Intel Xeon).", "Our DFT code, r²SCAN+rVV10 single point with band energies, 3 runs (12 atoms, 36 k-points): from 8 s (bands at 65 k-points) to 10 s (bands at 45 k-points) on 16 vCPUs (Intel Xeon), summing to 27 s.", "Our DFT code, r²SCAN+rVV10+SOC single point with band energies (12 atoms, 3×3×3 k-mesh, bands at 14 k-points): 19 s on 16 vCPUs (Intel Xeon).", "Together these used 23 vCPU-minutes."]}}